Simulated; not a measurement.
{"fragment": "Si3H8", "formula": "Si3H8", "face": "tetragonal MoSi₂(110)", "about": "Part of a network of reactions for the thermal atomic layer deposition of MoSi2 on itself. The slab was cut from the crystal at rev-vdW-DF2's lattice (a = 3.215, c = 7.867 Å), and is 6.8 Å thick, with its lowest 50% of atoms held and Mo and Si outermost. In rev-vdW-DF2 its surface energy is 8% above that of the lowest face that was tried, (112), at chemical potentials midway between those of the film's equilibria with its two neighbouring solids. In rev-vdW-DF2's tests of this slab with Cl, CO and an adatom, a finer k-mesh than the energies' moved an energy of adsorption by up to 0.005 eV (0.2%), a wider cell (where the site was the same) by 0.007 eV (0.3%), and more held layers by 0.04 eV (2.1%), where the percentages are of those energies' mean size. The film is taken to be this form of the crystal, though it may grow in another, or be amorphous.", "method": "Plane-wave PAW DFT. rev-vdW-DF2 made the structures and vibrations, from starts that learned potentials proposed, and r²SCAN+rVV10, optB88-vdW and RPBE are single points on those structures. optB88-vdW is close kin to rev-vdW-DF2, so their agreement shows little, and RPBE has no dispersion, so it binds large fragments too weakly. A star marks what is adsorbed. Each fragment is alone in its cell on a clean face, where a film that grows is crowded and rough. Energies are electronic, with no zero-point energy unless they say so. The slab is Mo28Si56, with its lowest 42 atoms held, in a cell of 1.25 nm² by 22.5 Å, with a dipole correction. Its k-mesh is 2×2 shifted for structures and 3×3 for energies, which are extrapolated from a Gaussian smearing of 0.2 eV. Each energy had a search for lower electronic states. rev-vdW-DF2's also tested for a magnet, and the other methods have spin only where it found one. Free molecules and solids were relaxed in rev-vdW-DF2 too, in cells and meshes of their own, and each method has one cutoff for them and the slab. Atoms count as bonded within 1.22 times the sum of their covalent radii plus 0.1 Å, and hollows of different stacking aren't told apart. Wavenumbers are with the slab held still, so by the reduced mass the stretch of a bond to one of its atoms is too low, by up to about half where that atom is much the lighter.", "search": "The learned potential PET-MAD relaxed 112 starts, which were made by bringing the free molecule down onto the face, and as that could put its centre on the slab, 48 more that were docked. It then tried 64 changes to the lowest. Another learned potential relaxed 144 more starts. DFT relaxed 5 of the proposed structures.", "known_errors": ["Against 9 binding energies of H, O and small molecules on Ru, Rh and Ir, derived from measurements, the mean absolute error was 0.33 eV (29% of the mean size) in rev-vdW-DF2, 0.49 (43%) in r²SCAN+rVV10, 0.33 (29%) in optB88-vdW and 0.29 (25%) in RPBE. In rev-vdW-DF2, all of them were too strong. RPBE's error is mostly that of NH₃ and two alkanes, which it binds too weakly or not at all. In rev-vdW-DF2, 7 differences between them of over 0.2 eV (0.61 on average) were 25% off, and 100% had the right sign. So rev-vdW-DF2 missed our pass mark (0.2 eV and 25%, with differences under 50% off and 85% right in sign). Trends between faces are barely tested. No measured case had a halogen, a precursor or a large ligand, or was on Mo or a compound.", "A random 75 early fragments were searched again, about three times as hard and from another seed. In rev-vdW-DF2 that found a state over 0.1 eV lower (3% of a mean formation energy) in 6 of them, by at most 0.8 eV. The larger ones among them had had about 50 to 65 starts on PET-MAD, where later ones have 112."], "first_starts_that_became_something_else_on_PET-MAD": {"SiH3SiH2SiH2* + H*": 21, "SiH3SiHSiH3* + H*": 3}, "adsorption_energy_eV": {"reaction": "Si3H8(g) → Si3H8*", "rev-vdW-DF2": -3.24, "r²SCAN+rVV10": -3.41, "optB88-vdW": -2.82, "RPBE": -1.81, "range": "1.60 eV, 57% of their mean size (0.59 eV without RPBE)", "signs": "agree"}, "formation_energy_eV": {"reaction": "3 SiH4(g) → Si3H8* + 2 H2(g)", "rev-vdW-DF2": -3.08, "r²SCAN+rVV10": -3.23, "optB88-vdW": -2.63, "RPBE": -1.6, "range": "1.63 eV, 62% of their mean size (0.60 eV without RPBE)", "signs": "agree"}, "desorption": {"about": "Whole, by detailed balance with an ideal gas, assuming that every collision sticks with no barrier, on 15 sites a nm². It may react sooner. The adsorbate's atoms vibrate harmonically on a rigid slab, with imaginary modes and those under 50 cm⁻¹ raised to that, which understates the entropy of what is loosely bound.", "°C": [200, 300, 400], "rev-vdW-DF2_zero_point_change_on_adsorbing_eV": -0.07, "free_energy_of_adsorption_at_10_Pa_eV": {"rev-vdW-DF2": [-1.82, -1.51, -1.21], "r²SCAN+rVV10": [-2.0, -1.69, -1.38], "optB88-vdW": [-1.41, -1.1, -0.79], "RPBE": [-0.39, -0.08, 0.22]}, "log10_rate_constant_per_s": {"rev-vdW-DF2": [-15.5, -9.4, -5.2], "r²SCAN+rVV10": [-17.3, -11.0, -6.5], "optB88-vdW": [-11.1, -5.8, -2.1], "RPBE": [-0.2, 3.2, 5.5], "range": [17.1, 14.2, 12.0], "range_without_RPBE": [6.2, 5.2, 4.4]}}, "in_rev-vdW-DF2": {"bonded": "Si to 1 Mo and 1 Si (×2); H to 1 Mo (×3); Si to 1 Mo and 2 Si", "bonds_to_the_slab_Å": {"Si1–Si(s)": [2.46], "Si1–Mo(s)": [2.55], "H3–Mo(s)": [1.82], "Si5–Mo(s)": [2.52], "Si5–Si(s)": [2.62, 2.66], "H6–Mo(s)": [1.77], "Si8–Mo(s)": [2.61], "Si8–Si(s)": [2.76], "H10–Mo(s)": [1.8]}, "own_bonds_Å": {"Si1–H2": 1.5, "Si1–H3": 1.76, "Si1–H4": 1.51, "Si1–Si5": 2.72, "Si5–H6": 1.89, "Si5–H7": 1.51, "Si5–Si8": 2.43, "Si8–H9": 1.51, "Si8–H10": 1.74, "Si8–H11": 1.51}, "bader_charge_e": -0.66, "bader_charges_e": {"Si1": 1.51, "Si5": 0.72, "Si8": 1.57}, "work_function_eV": {"clean": 4.45, "with_it": 4.62}, "d_band_centre_of_the_bonded_atoms_when_clean_eV": -0.11, "largest_move_of_a_slab_atom_Å": 0.11, "wavenumbers_cm-1": "110 120 147 160 218 230 260 291 327 357 363 410 439 455 492 544 607 626 668 681 765 857 926 944 986 1530 1607 1707 2017 2030 2043 2063 2126", "poses_and_their_eV_above_it_on_the_structures_mesh": [["Si to 1 Mo and 1 Si (×2); H to 1 Mo (×3); Si to 1 Mo and 2 Si", 0.0], ["Si to 1 Mo and 1 Si (×2); H to 1 Mo (×3); Si to 1 Mo and 2 Si", 0.06], ["Si to 1 Mo and 1 Si (×2); H to 1 Mo (×3); Si to 1 Mo and 2 Si", 0.09]], "structure_Å": "Si1 0.00 0.00 2.13; H2 -1.05 -0.42 3.11; H3 -0.72 1.55 1.73; H4 1.24 0.49 2.85; Si5 1.67 -2.15 2.11; H6 3.45 -1.70 1.64; H7 2.26 -2.06 3.50; Si8 -0.34 -3.50 2.33; H9 -0.88 -2.87 3.58; H10 -1.94 -3.33 1.66; H11 -0.09 -4.94 2.72; Si(s) 0.31 -1.27 0.04; Mo(s) -0.50 1.22 -0.05; Si(s) 1.25 -3.81 0.08; Mo(s) 2.91 -1.75 -0.04; Mo(s) -1.38 -3.24 -0.05"}, "run_times": ["a search for a fragment's poses with the learned potential PET-MAD (95 atoms): 1,350 s on 16 vCPUs (AMD EPYC).", "relaxations with a learned potential, and not DFT (95 atoms): 36 s on one shared H100.", "rev-vdW-DF2 relaxation of a slab, 6 runs (84 to 95 atoms): 23 to 337 s each on 16 vCPUs (AMD EPYC, Intel Xeon).", "rev-vdW-DF2 single point on a slab, with a search for lower electronic states, 3 runs (84 to 95 atoms): 35 to 324 s each on 16 vCPUs (AMD EPYC, Intel Xeon).", "r²SCAN+rVV10 single point on a slab, with a search for lower electronic states, 2 runs (84 to 95 atoms): 251 to 271 s each on 16 vCPUs (Intel Xeon).", "optB88-vdW single point on a slab, with a search for lower electronic states, 2 runs (84 to 95 atoms): 63 to 90 s each on 16 vCPUs (Intel Xeon).", "RPBE single point on a slab, with a search for lower electronic states, 2 runs (84 to 95 atoms): 75 to 101 s each on 16 vCPUs (Intel Xeon).", "rev-vdW-DF2 force constants of an adsorbate by finite differences in the DFT code, 2 runs (95 atoms): 279 to 690 s each on 16 vCPUs (AMD EPYC)."]}